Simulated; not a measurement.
{"formula": "Y2TiRh2", "space_group": "C2/c", "property": "electric field gradients and quadrupole couplings", "method": {"name": "r²SCAN", "program": "dft", "known_error": "In our tests on 74 crystals, none a known magnet or with a U, 83 quadrupole couplings lay typically 10% from the measured ones, but small ones can be far off, and in four salts with nearly degenerate d orbitals Fe's Mössbauer splittings were mostly 1.6 to 3 times too large."}, "notes": ["The gradients are for atoms at rest. Vzz is the tensor's principal value of largest size. A coupling is the size of eQVzz/h, for the isotope's tabulated quadrupole moment Q (Stone, IAEA, INDC(NDS)-0833, 2021).", "The gradients are those of the magnetic state, whose order, uneven filling of the orbitals or slight distortion can give a site a gradient or an asymmetry that the structure's symmetry forbids. Where it makes a site's atoms differ, the largest is given. An NQR line leaves out the hyperfine field of that order, which would split it."], "caution": "Some of these results are doubtful; see the notes after them.", "structure": {"cell": {"a": 10.229, "b": 5.719, "c": 7.328, "beta": 102.5}, "sites": [["Y", "8f", 0.1484, 0.1236, 0.1491], ["Ti", "4e", 0, 0.6066, 0.25], ["Rh", "8f", 0.1312, 0.362, 0.5005]], "relaxed_in": "r²SCAN", "starting_structure": "a calculated one from the Alexandria database"}, "values": {"sites": {"Y": {"Vzz_1e21_V_per_m2": 3.72, "asymmetry": 0.87}, "Ti": {"Vzz_1e21_V_per_m2": -3.22, "asymmetry": 0.3, "Vzz_axis": "at 59° to its shortest bond (to Rh)", "isotope": "49Ti", "quadrupole_coupling_size_MHz": 19.3, "highest_NQR_line_MHz": 4.09}, "Rh": {"Vzz_1e21_V_per_m2": 12.9, "asymmetry": 0.49}}}, "ground_state": {"method": "r²SCAN", "program": "dft", "energy_above_hull_meV_per_atom": 20, "magnetic_order": "antiferromagnetic", "kind_of_order_is_decided_in_this_method": false}, "notes_on_the_results": {"notes": ["At Y and Rh, a coarser mesh of k-points may change the gradient by up to a quarter, or by 0.04 × 10²¹ V/m² where it is small.", "Where the asymmetry is near 1, Vzz's sign and axis say little.", "The remaining notes are on the crystal's structure and ground state.", "The magnetic order is undecided, since the lowest states are too close to rank with confidence. DFT often gives a metal weak moments that the real one lacks, so this one's may not be real."]}, "run_times": {"this_property": ["r²SCAN single point with electric field gradients, 2 runs (20 atoms, spin-polarised): 4.5 min (240 k-points) and 13 min (495 k-points) on 16 vCPUs (AMD EPYC)."]}}